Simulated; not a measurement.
{"formula": "Na2HfSi2O7", "space_group": "P-1", "property": "point defect", "of": {"defect": "Na vacancy", "site": ["Na", "2i", 0.2399, 0.3875, 0.1057]}, "method": {"name": "DD-RSH-CAM supercell at one k-point, with the atoms held where r²SCAN left them after a search in PBEsol (or, for a state with two separate holes, where PBEsol+U then moved them), and corrected for its size", "program": "VASP 6.6.1, with our DFT code for the band gap and the permittivities, and pydefect 0.10.1 for the correction", "known_error": "This sort of defect wasn't checked systematically, but donors' levels deeper than 0.1 eV were 0.4 eV from measured ones on average, and anion vacancies' 0.2 eV. No level for a second hole on a separate O was checked against measurement."}, "notes": ["Charges from +1 to −1 were calculated, in a supercell of 96 atoms whose images lie 10.6 Å apart. There, at one mean-value k-point, away from Γ, VASP relaxed eleven defect structures with PBEsol, and then, with r²SCAN, the best at each charge that the defect held. A relaxation stops, often at its first step in the second functional, once it is predicted to gain under 4 meV more in the first or 8 meV in the second, and that gain is counted. One that runs out of steps may have up to 50 meV left. The size correction (after Kumagai and Oba) uses a static permittivity of 8.0 to 12.0 by axis. Of two sites it is on the one that is lowest at a charge of −1, by 0.46 eV in PBEsol. Its other charges were started only there, and on another site its levels may differ.", "VASP then ran DD-RSH-CAM on four of the defect's structures and on the perfect cell, with the atoms held. Those are the states that were stable in r²SCAN or might become so, and the hybrid hasn't tested any other charge. The valence-band top is the perfect cell's highest level, moved by r²SCAN's step from its k-point to the true top, and the gap of 8.8 eV is DD-RSH-CAM's by our DFT code. These values leave out spin–orbit coupling, which hardly changes the ground state's gap. DD-RSH-CAM's share of exact exchange falls from 100% at short range to 35% at long range, which is the inverse of the crystal's electronic permittivity, and is half way between at 0.3 Å. Where a band edge is made of d levels whose shell isn't full, DD-RSH-CAM's gap can be far too wide: by 1 to 3 eV in the monoxides from MnO to NiO (Liu et al., 2020, J. Phys.: Condens. Matter 32, 015502). In our tests it is 0.7 eV too wide in TiO₂, whose shell is empty, and in LiCoO₂, whose cobalt has no moment, it is 6.5 eV where HSE06 gives 4.2.", "The remaining notes are on the crystal's structure and ground state.", "The gap in r²SCAN is typically 20 to 30% too narrow, by our tests."], "caution": "Some of these results are doubtful; see the notes after them.", "structure": {"cell": {"a": 5.43, "b": 6.558, "c": 8.839, "alpha": 70.98, "beta": 87.72, "gamma": 86.04}, "sites": [["Na", "2i", 0.2399, 0.3875, 0.1057], ["Na", "2i", 0.2604, 0.1539, 0.5072], ["Hf", "2i", 0.2783, 0.7925, 0.2725], ["Si", "2i", 0.1867, 0.5606, 0.6643], ["Si", "2i", 0.2737, 0.8516, 0.8549], ["O", "2i", 0.0363, 0.0092, 0.7863], ["O", "2i", 0.0978, 0.5062, 0.326], ["O", "2i", 0.2196, 0.6139, 0.8348], ["O", "2i", 0.2167, 0.7804, 0.5138], ["O", "2i", 0.3218, 0.7849, 0.0438], ["O", "2i", 0.3879, 0.3713, 0.6627], ["O", "2i", 0.4738, 0.0701, 0.2463]], "relaxed_in": "r²SCAN", "starting_structure": "a calculated one from the Materials Cloud three-dimensional crystals database, as copied in the data set Massive Atomic Diversity"}, "values": {"host_band_gap_eV": 8.79, "stable_charges": [1, 0, -1], "further_charges_may_be_stable": true, "transition_levels": [{"charges": "+1/0", "above_valence_band_eV": 2.04, "below_conduction_band_eV": 6.75}, {"charges": "0/-1", "above_valence_band_eV": 2.33, "below_conduction_band_eV": 6.46}]}, "ground_state": {"method": "r²SCAN", "program": "our DFT code", "energy_above_hull_meV_per_atom": 0, "magnetic_order": "none"}, "notes_on_the_results": {"notes": ["At a charge of +1, DD-RSH-CAM was also run on a state with two holes on separate O atoms and parallel spins, which PBEsol and r²SCAN seldom keep. For its structure, VASP relaxed the state at a charge of 0 in PBEsol with a Hubbard U of 7 eV on O's 2p shell. It then started a second hole on each of two likely O atoms nearby, in turn, and kept the lowest result. The atoms' moves as that hole settled were added to the structure that the hybrid has at 0, and the atoms were held there. No energy here includes the U. With its holes 7.8 Å apart, and 4.1 and 4.3 Å from the defect, it lies 0.95 eV below the search's own state at a charge of +1, and so is the one that counts. The search's state has no spin, and holds both holes in an O–O bond of 1.57 Å, a peroxide. The search may have missed a peroxide on another pair of O atoms that is lower than either state. That would put the second hole's level further above the valence-band top, and could leave the charge between the two levels unstable. The separate holes were calculated on no other pair of O atoms, nor with opposed spins, so a state with two holes may lie lower than any here. Nor was a third hole started on a further O, which might add a level.", "As the Fermi level rises through the gap, the defect's charge goes from +1 to 0, then −1. (+1/0) lies 2.04 eV above the valence-band top and 6.75 eV below the conduction-band bottom. (0/−1) lies 2.33 eV above the valence-band top and 6.46 eV below the conduction-band bottom.", "Counting from the valence-band top, the study from r²SCAN's energies, in HSE06's gap of 6.5 eV, has (0/−1) at 1.39 eV. That puts (0/−1) 5.09 eV below HSE06's conduction-band bottom. That study's energy at a charge of 0 isn't plain r²SCAN's, whose self-interaction tends to spread a carrier. The trapped hole's energy is taken from its orbital, as calculated in the same structure without that carrier.", "At a charge of −1, its 5 nearest O (at first 2.36 to 2.55 Å away) move about 0.1 Å outwards. At a charge of 0, with one unpaired electron and 84% of the atoms' spin on one O, its 5 nearest O (at first 2.36 to 2.55 Å away) move by up to 0.2 Å outwards. At a charge of +1, with two unpaired electrons and 85% of the atoms' spin on two O, its 5 nearest O (at first 2.36 to 2.55 Å away) move about 0.1 Å outwards.", "At a charge of 0, DD-RSH-CAM leaves a force of 1.4 eV/Å, net of any in the perfect cell, on an atom, so that state might gain up to some tenths of an eV by relaxing. With self-interaction taken out, the study in r²SCAN traps a hole 1.39 eV from the valence-band top, at a charge of 0. Methods can differ by half an eV or more on such a carrier, even on one structure.", "Except in the state with two separate holes, each charge's spin was chosen at a k-point that splits degenerate levels, and in PBEsol unless another came close there, so a higher one may be the true one.", "In the study in r²SCAN, the defect traps its first hole 0.36 eV more deeply than the perfect crystal does, and in the hybrid it binds its second 0.29 eV less deeply than its first. So the last hole at a charge of +1 may be bound hardly more deeply, if at all, than one that traps itself in the perfect crystal: it may belong or pass to the host, and that charge may not be stable."]}, "run_times": {"this_property": ["Our DFT code, r²SCAN DFPT permittivity and Born charges with their ground state (24 atoms, 45 k-points, further k-points of its own for the field's response): 23 s on 16 vCPUs (AMD EPYC).", "Our DFT code, RPA@r²SCAN dielectric matrix at one q-point with its ground state (24 atoms, 2 k-points, 1,238 empty bands, 150 eV screening cutoff): 56 s on 16 vCPUs (Intel Xeon).", "Our DFT code, DD-RSH-CAM single point (24 atoms, 18 k-points): 1.9 min on 16 vCPUs (Intel Xeon).", "Our DFT code, r²SCAN single point (24 atoms, 45 k-points): 7 s on 16 vCPUs (AMD EPYC).", "Our DFT code, HSE06 single point (24 atoms, 18 k-points): 53 s on 16 vCPUs (AMD EPYC).", "Our DFT code, r²SCAN single point with band energies (24 atoms, 72 k-points, bands at 4 k-points): 9 s on 16 vCPUs (AMD EPYC).", "Our DFT code, r²SCAN DFPT Γ-point phonons, permittivity and Born charges with their ground state (24 atoms, 45 k-points, further k-points of its own for the field's response): 70 s on 16 vCPUs (AMD EPYC).", "pydefect, finite-size charge corrections, 22 runs: 2 to 4 s each on 4 vCPUs, summing to 59 s.", "Its runs, timed or not, include those on the perfect crystal, and the semilocal search for the defect's structures."]}}